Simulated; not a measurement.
{"series": "Added Cl atoms in amorphous In–Zn oxide (In:Zn = 1:2)", "what_changes": "the site", "about": "These values are gathered from the members' own records, and the series may have further members that aren't given here. A pair of members is compared in the methods that have both. The methods disagree on it if two put it in opposite orders, each by more than any stated margin, and it's otherwise too close to tell if one is within that margin. Signs are counted likewise. A percentage is null where the mean size is within the margin. Agreement between methods doesn't show that they're right.", "quantities": [{"quantity": "the formation energy at charge −1, in eV"}, {"quantity": "the barrier of the lowest hop found at charge −1 (Cl moves to another place), in eV", "methods_and_checks": ["Plane-wave PAW DFT in our DFT code, in periodic amorphous cells of about 72 metal atoms that a learned potential quenched and r²SCAN relaxed. r²SCAN found the structures, and the hybrids are single points there. DD-PBE0 has 1/ε∞ of exact exchange, and HISS is a double range-separated hybrid. Each site is an O that was chosen at random, apart from its cell's others. \"HSE06, relaxed\" is no single point, but has each structure converged again in HSE06. At each charge DFT relaxed starting structures about the site. Where a first round of those gave a form of the wanted sort, with an even number of electrons, a learned potential proposed more. The lowest form of that sort was taken, which needn't be the lowest in the cell. Where hops were searched, it then settled, step by step, into any lower minimum that it reaches with its charge kept, either over less than 0.2 eV or, if that minimum is no hop away, by a way no higher than its lowest hop. The film wasn't annealed about it. Only the ion Cl⁻ was searched, between the film's atoms or in the place of an O that it pushes out. The first starts lay within about 3.5 Å of the chosen O, and were followed wherever they relaxed to. A hop moves the defect by over 1.5 Å, or changes which anions are bonded to each other. It keeps its charge all the way, and in r²SCAN has a barrier back of at least 0.15 eV. Ways on which the charge leaves for a band weren't aimed at, and don't count. A move of under 2.5 Å counts only if the ion both loses a metal and gains one. Changing places with an O was hardly searched. A hop may only cross the void that it's in, and leaving that can take several times as much, so the lowest doesn't show how mobile it is. A hop's barrier is r²SCAN's highest saddle over the start, with no zero-point energy or correction for images. Where it has several, those within 0.1 eV of that one were tested too, and some lower ones, as where its prefactor is large. Its rate adds the waiting time over any of them that lengthens the wait by a quarter or more in some method. An untested one may still be the slowest. A rate is along that one way, and counts no time in any minimum but the start. A hop's end may fall further. A single hop may be undone, so these aren't the activation energies of diffusion. A hop is a site's lowest of its sort in r²SCAN, even where the defect would sooner ionise. A site has no value where none of that sort was converged, and may have none where its search suggests a lower one, so those that have one needn't be typical. Nor has it one in a method in which the hop is shallow, with a filled level at its start or a counted saddle over the conduction edge or within 0.3 eV of it. Of a site's hops that end with the same sort of bonds among anions, only the lowest counts, and none does where a lower way was left unjoined. At 14 sites of seven such defects in two compositions, r²SCAN's search was repeated with about twice the starts and paths. Two, of F and Cl in an O's place, found lower starts and hadn't ended. Of the others' 14 lowest barriers, eight stayed within 0.05 eV, and six fell, by 3 to 23%, so a lower hop is often missed. Converged again in cells four times as large, in r²SCAN at the lower cutoff, 13 barriers moved by 0.06 eV (root mean square; 4% of their mean), and one of them by about 20%. Another, which moves 26 atoms, didn't converge there. At the same structures, 94 r²SCAN barriers, none of them O₂'s, differed in VASP by 0.05 eV (root mean square; 4% of their mean), and the oxide ion's by 9%. Against the RPA at the same structures, 131 barriers of F, Cl, N₂ and the oxide ion differed by 8% in r²SCAN, 4% in HSE06, 5% in DD-PBE0 and 14% in HISS (root mean squares, over their mean of 1.3 eV). These defects' prefactors weren't tested, and nor was the harmonic approximation. We know of no measured barrier or rate that is surely this defect's, so these values are unchecked."], "members": [{"member": "cell 1, site 154", "note": "Its own metals are Zn3. It starts from a lower form than the first search's, into which it settled.", "r²SCAN": 1.25, "HSE06": 1.15, "DD-PBE0": 1.16, "HISS": 1.12, "HSE06, relaxed": 1.15}, {"member": "cell 2, site 96", "note": "Its own metals are InZn3.", "r²SCAN": 1.16, "HSE06": 1.2, "DD-PBE0": 1.2, "HISS": 1.27, "HSE06, relaxed": 1.2}, {"member": "cell 4, site 146", "note": "Its own metals are InZn3.", "r²SCAN": 0.91, "HSE06": 0.95, "DD-PBE0": 0.95, "HISS": 0.98, "HSE06, relaxed": 0.95}, {"member": "cell 5, site 74", "note": "Its own metals are InZn2. Its defect led to a lower form of the cell.", "r²SCAN": 1.24, "HSE06": 1.21, "DD-PBE0": 1.21, "HISS": 1.12, "HSE06, relaxed": 1.21}, {"member": "cell 6, site 146", "note": "Its own metals are In2Zn.", "r²SCAN": 0.71, "HSE06": 0.66, "DD-PBE0": 0.66, "HISS": 0.59, "HSE06, relaxed": 0.66}, {"member": "cell 7, site 140", "note": "Its own metals are InZn3. It starts from a lower form than the first search's, into which it settled.", "r²SCAN": 1.01, "HSE06": 0.9, "DD-PBE0": 0.9, "HISS": 0.86, "HSE06, relaxed": 0.9}], "agreement": {"margin": 0.05, "all methods": {"on_each_member's_sign": {"agree": 6, "disagree": 0}, "on_each_pair's_order": {"agree": 11, "disagree": 3, "too_close_to_tell": 1}}, "HSE06 against r²SCAN": {"on_each_member's_sign": {"agree": 6, "disagree": 0}, "on_each_pair's_order": {"agree": 11, "disagree": 0, "too_close_to_tell": 4}, "mean_difference": -0.035, "mean_absolute_difference_as_percent_of_the_mean_size": 5.9, "mean_absolute_difference_in_changes_between_members_as_percent_of_their_mean_size": 31.0}, "DD-PBE0 against r²SCAN": {"on_each_member's_sign": {"agree": 6, "disagree": 0}, "on_each_pair's_order": {"agree": 11, "disagree": 0, "too_close_to_tell": 4}, "mean_difference": -0.0333, "mean_absolute_difference_as_percent_of_the_mean_size": 5.7, "mean_absolute_difference_in_changes_between_members_as_percent_of_their_mean_size": 30.2}, "HISS against r²SCAN": {"on_each_member's_sign": {"agree": 6, "disagree": 0}, "on_each_pair's_order": {"agree": 11, "disagree": 3, "too_close_to_tell": 1}, "mean_difference": -0.0567, "mean_absolute_difference_as_percent_of_the_mean_size": 11.1, "mean_absolute_difference_in_changes_between_members_as_percent_of_their_mean_size": 49.5}, "HSE06, relaxed against r²SCAN": {"on_each_member's_sign": {"agree": 6, "disagree": 0}, "on_each_pair's_order": {"agree": 11, "disagree": 0, "too_close_to_tell": 4}, "mean_difference": -0.035, "mean_absolute_difference_as_percent_of_the_mean_size": 5.9, "mean_absolute_difference_in_changes_between_members_as_percent_of_their_mean_size": 31.0}}}]}